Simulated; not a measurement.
{"formula": "C7H8ClN3O4", "space_group": "Cc", "property": "Bader charges", "method": {"name": "r²SCAN+rVV10, with Bader's analysis of the density", "program": "our DFT code", "known_error": "In our tests on over 100 crystals, our DFT code's and VASP's mean charges of an element differed by 0.01 e in the median, and by about 0.3 e at most, in perchlorates, where our DFT code's match a calculation with all the electrons."}, "notes": ["Sites are numbered by element in the order of the structure's list, and are given only where an element's atoms differ by 0.05 e or more.", "A Bader charge is not an oxidation state: in a salt it's usually smaller, and in an alloy it also counts how the atoms share the space.", "Our own script averages the atoms' charges, and gives any maximum of the density on a bond between two like atoms of a non-metal or metalloid to those atoms.", "The remaining notes are on the crystal's structure and ground state.", "In a crystal of molecules, the gap in r²SCAN+rVV10 was typically 35 to 45% narrower than by G₀W₀ in our tests."], "structure": {"cell": {"a": 4.767, "b": 21.491, "c": 9.138, "beta": 102.88}, "sites": [["C", "4a", 0, 0.0632, 0], ["C", "4a", 0.0443, 0.1087, 0.1125], ["C", "4a", 0.1152, 0.3414, 0.4755], ["C", "4a", 0.2043, 0.376, 0.9916], ["C", "4a", 0.2582, 0.4341, 0.3834], ["C", "4a", 0.351, 0.3436, 0.6012], ["C", "4a", 0.4475, 0.3573, 0.1205], ["H", "4a", 0.0891, 0.4158, 0.0237], ["H", "4a", 0.2298, 0.1058, 0.205], ["H", "4a", 0.2146, 0.4698, 0.2979], ["H", "4a", 0.2604, 0.205, 0.8627], ["H", "4a", 0.2989, 0.1066, 0.7494], ["H", "4a", 0.2935, 0.3899, 0.8964], ["H", "4a", 0.3791, 0.3064, 0.6834], ["H", "4a", 0.4353, 0.2386, 0.0339], ["O", "4a", 0.1155, 0.0953, 0.6637], ["O", "4a", 0.1628, 0.0232, 0.3977], ["O", "4a", 0.4265, 0.0153, 0.1023], ["O", "4a", 0.4799, 0.3052, 0.1763], ["N", "4a", 0.0712, 0.3876, 0.3711], ["N", "4a", 0.207, 0.0152, 0.0006], ["N", "4a", 0.4283, 0.2054, 0.9538], ["Cl", "4a", 0.4512, 0.185, 0.433]], "relaxed_in": "r²SCAN+rVV10", "starting_structure": "a measured one from the Crystallography Open Database"}, "values": {"mean_charges_e": {"C": 0.55, "H": 0.29, "O": -0.88, "N": -0.79, "Cl": -0.28}, "charges_of_unlike_sites_e": {"C1": 0.32, "C2": 0.01, "C3": 1.11, "C4": 0.07, "C5": 0.62, "C6": 0.01, "C7": 1.74, "H1": 0.15, "H2": 0.14, "H3": 0.16, "H4": 0.5, "H5": 0.63, "H6": 0.12, "H7": 0.09, "H8": 0.5, "O1": -1.24, "O2": -0.51, "O3": -0.52, "O4": -1.26, "N1": -1.33, "N2": 0.31, "N3": -1.33}, "mean_basin_volumes_Å3": {"C": 8.6, "H": 4.5, "O": 16.1, "N": 12.4, "Cl": 29.5}}, "ground_state": {"method": "r²SCAN+rVV10", "program": "our DFT code", "energy_above_hull_meV_per_atom": 340, "magnetic_order": "none"}, "run_times": {"this_property": ["Our DFT code, r²SCAN+rVV10 single point with Bader charges (46 atoms, 108 k-points): 41 s on 16 vCPUs (AMD EPYC)."]}}